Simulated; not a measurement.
{"film": "amorphous In–Ga–Zn oxide (In:Ga:Zn = 1:3:6)", "defect": "an oxygen vacancy", "method": "Plane-wave PAW DFT in VASP 6.6.1, with the potentials In_d, Ga_d_GW, Zn, O and H, at 450 eV, in a periodic amorphous cell of about 72 metal atoms, made self-consistent at the one k-point (¼, ¼, ¼). Each run begins with a rough one in PBEsol, which in a charged cell gives a BRMIX warning, as it starts from neutral atoms. Every run is a single point at a structure that r²SCAN relaxed in our DFT code, in a cell that a learned potential had quenched. A defect's structure is a minimum from a search about one site. It needn't be the lowest there, nor its charge the stable one. The cell has one defect for about 100 O, and a uniform background cancels any charge. Its O are matched to the perfect film's by the least movement, which also names any vacant site, and a distance from the defect is from the nearest of that site and its H. r²SCAN and LAK are meta-GGAs, and HSE06 is a screened hybrid. A shift is a core electron's binding energy, as XPS sees it, less its element's mean in the perfect cell. An initial-state shift has no hole, and is that of the depth of r²SCAN's 1s level, for the metals too. A shift with the hole comes from the cost in total energy of taking an electron from one atom's O 1s, In 3d, Ga 2p or Zn 2p shell and out of the cell, while the valence electrons relax, without spin, and the atoms and the other core electrons are held. That cost less the 1s level's depth is set against its mean over eight O, or two atoms of that metal, drawn at random from the perfect cell, and the difference is added to the initial-state shift. A defect's cell is aligned with the perfect one on the levels of the half of the atoms that lie furthest from the defect. The atoms described are any hydroxyl's O, the nearest metal to any H on metal and, where electrons are trapped, the nearby metal or pair of metals whose spheres gain most s electrons in r²SCAN. Beside an H, those must also match the metals that hold the electrons in our DFT code. If that leaves no O or no metal, the most changed one is added, which is that within 4 Å whose 1s level the defect moves most, up or down. In, Ga and Zn count as bonded to O within 2.65, 2.35 and 2.5 Å, and to H within 2.45, 2.2 and 2.25, and H to O within 1.3.", "film's_making": "The film is modelled by 8 cubic, periodic and stoichiometric cells of 154 atoms, with no surface and no hydrogen of their own. A learned potential cooled each from a melt, at 10 K/ps from 1,900 to 700 K, at no pressure. r²SCAN relaxed the cells to zero pressure, though a cube keeps a shear stress of about 1 GPa, and aged them: it put a vacancy (neutral, and +2) or a proton at each O, or a hydride beside each metal atom, relaxed, undid that and relaxed again, and kept any form that was over 0.04 eV lower with no O–O or metal–metal bond. A wider search can still find lower ones. A sputtered or ALD film isn't made so, and its structure may differ.", "known_errors": "An initial-state shift can have the wrong sign beside a defect: in our first 450 or so defects, r²SCAN's hole added 0.4 to 1.0 eV at a hydroxyl, and took 0.3 to 1.0 eV from a metal with trapped electrons, 0.2 ± 0.1 from a hydride's metal and 0.1 ± 0.2 from an O beside a vacancy. Beside a charged defect that was alone, with no free carriers, the shifts would be roughly 0.2 eV higher for each positive charge and lower for each negative one, which can be 100% of them, and that isn't added. The few drawn atoms leave the zero of the shifts with a hole unsure by about 0.04 eV, or 8% of a shift of 0.5 eV. In five defects' cells, a cutoff of 600 eV or four k-points moved r²SCAN's shifts by at most 0.01 eV, or 2% of their mean size. Between gases, such shifts were within about 5% of those of PySCF with all electrons, though each metal had only two or three gases. No larger cell was tried, and no second code has repeated a film.", "lab_check": "Against hydroxyls' measured O 1s shifts in eight crystalline hydroxides and oxyhydroxides, r²SCAN's were 14% (0.16 eV) off on average, mostly too small, which passes our bar of 25%. LAK's and HSE06's were 12% off. In amorphous InGaZnO₄, ZnGa₂O₄ and ZnAl₂O₄, seven separations of O 1s from a metal's line, less the same in that metal's own oxide, were 92% (0.23 eV) off in r²SCAN, which misses that bar, though the sources themselves scatter by 0.1 to 0.3 eV. The shifts of metal–metal bonds in GaSe and InSe had the right sign and were 33% too small, but are too few for a test. No shift at a vacancy or a hydride was checked.", "series": "XPS shifts: oxygen vacancies in amorphous In–Ga–Zn oxide (In:Ga:Zn = 1:3:6)", "cell": {"name": "cell 4, site 91", "atoms_with_no_defect": "In7 Ga21 Zn42 O84", "side_Å": 12.47, "film's_density_g/cm³": 5.44}, "charge": "+2", "metals_about_the_vacant_site_in_the_perfect_film": "In2GaZn", "atoms_within_4_Å_of_the_defect_or_described_below,_by_their_numbers_in_this_cell,_xyz_in_Å": "the vacant site: 0.00 0.00 0.00; O 81: -1.18 0.49 -1.53; In 3: -1.96 0.14 0.47; O 133: -0.77 -1.27 1.38; Zn 56: 0.87 -1.95 0.67; Ga 26: 0.18 -0.58 -2.18; O 89: 1.51 -1.36 -1.09; In 4: 1.16 2.23 0.90; O 105: -0.98 2.37 0.78; O 101: 0.96 1.15 2.65; O 109: 2.89 0.92 0.57; Zn 59: 3.17 -0.35 -0.92; O 132: 1.31 0.50 -3.06; O 144: -2.92 -1.63 -0.61; Zn 50: -1.56 -2.99 -0.91; O 97: -0.51 -2.26 -2.63; In 6: 2.56 -0.21 2.50; O 78: 2.44 -2.11 1.70; O 111: 0.27 -3.67 -0.25; O 142: 0.96 3.47 -0.80; Ga 13: -1.88 1.77 -2.71; O 114: -3.65 1.25 0.36", "about_this_form": ["The film doesn't go back once this defect is undone, so its changes include a lasting rearrangement."], "atoms": [{"line": "O 1s of atom 111", "is": "the most changed O within 4 Å", "neighbours_(and_how_many_O_each_metal_has)": "Ga at 1.84 Å (4 O), Zn at 2.04 Å (4 O), Zn at 2.06 Å (4 O), In at 2.20 Å (6 O)", "from_the_defect_Å": 3.68, "in_the_perfect_film": "Ga at 1.89 Å (5 O), Zn at 1.98 Å (4 O), In at 2.11 Å (6 O), Zn at 2.48 Å (6 O)", "moved_from_there_Å": 0.65, "initial-state_shift_in_r²SCAN_eV": 0.33, "of_which_the_change_from_the_perfect_film_eV": 0.8, "shift_with_the_hole_eV": {"r²SCAN": 0.28, "LAK": 0.29, "HSE06": 0.3}}, {"line": "In 3d of atom 4", "is": "the most changed metal within 4 Å", "neighbours": "O at 2.06, 2.12, 2.14, 2.14 and 2.19 Å; nearest metal Zn at 3.13 Å", "from_the_defect_Å": 2.67, "in_the_perfect_film": "O at 2.13, 2.13, 2.13, 2.21, 2.24 and 2.30 Å; nearest metal Ga at 3.09 Å", "moved_from_there_Å": 0.45, "initial-state_shift_in_r²SCAN_eV": 0.07, "of_which_the_change_from_the_perfect_film_eV": 0.39, "shift_with_the_hole_eV": {"r²SCAN": 0.14, "LAK": 0.12, "HSE06": 0.14}}], "other_atoms_within_4_Å": {"columns": "the atom (and its neighbours), its distance from the defect in Å, its initial-state shift in r²SCAN, and the change in that from the perfect film, in eV", "rows": ["O 81 (InGa2, was InGa2Zn) 1.99 0.38 0.48", "In 3 (5 O, was 6 O) 2.02 0.44 0.00", "O 133 (In2Zn, was InGaZn2) 2.03 -0.02 0.35", "Zn 56 (4 O) 2.23 -0.26 0.04", "Ga 26 (4 O, was 5 O) 2.27 -0.15 0.27", "O 89 (InGaZn2) 2.31 0.05 0.61", "O 105 (In2GaZn) 2.68 0.05 0.57", "O 101 (In2Zn) 3.05 -0.41 -0.07", "O 109 (In2Zn2) 3.08 0.41 0.10", "Zn 59 (4 O) 3.32 0.03 0.09", "O 132 (InGaZn) 3.36 -0.70 -0.01", "O 144 (InZn3) 3.40 0.19 0.38", "Zn 50 (4 O, was 6 O) 3.50 0.17 0.38", "O 97 (InGaZn2) 3.50 0.13 0.29", "In 6 (5 O) 3.59 -0.23 -0.17", "O 78 (InZn2) 3.65 -0.46 -0.02", "O 142 (InGa2Zn, was InGa2) 3.69 0.40 0.42", "Ga 13 (4 O) 3.75 -0.09 0.34", "O 114 (InGaZn) 3.88 -0.16 0.14"]}, "initial-state_shifts_in_r²SCAN_of_the_cell's_83_O": {"mean_change_from_the_perfect_film_of_the_13_within_4_Å_eV": 0.31, "greatest_eV": {"here": 0.9, "at_the_same_sites_in_the_perfect_film": 0.88}, "number_over_+0.8_eV": {"here": 2, "at_the_same_sites_in_the_perfect_film": 1}}, "rough_addition_to_the_shifts_beside_the_defect_if_it_were_alone,_with_no_background_or_free_carriers,_as_a_point_charge_in_the_film's_calculated_static_permittivity_eV": 0.46, "mean_seconds_for_one_hole_on_16_vCPUs,_with_the_last_two_starting_from_r²SCAN's_orbitals": {"the start in PBEsol": 168, "r²SCAN": 243, "LAK": 282, "HSE06": 1862}, "run_times": ["r²SCAN ground state, with core levels and field gradients, in VASP, 2 runs (153 to 154 atoms): 477 to 615 s each on 16 vCPUs (AMD EPYC, Intel Xeon).", "single points with a core hole in r²SCAN, then LAK, then HSE06, in VASP, 2 runs (153 atoms): 2,415 to 2,698 s each on 16 vCPUs (AMD EPYC, Intel Xeon).", "LAK ground state, with core levels and field gradients, in VASP (153 atoms): 673 s on 16 vCPUs (AMD EPYC).", "HSE06 ground state, with core levels and field gradients, in VASP (153 atoms): 2,911 s on 16 vCPUs (AMD EPYC)."]}